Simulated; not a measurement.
{"formula": "La2Rh4In3", "space_group": "Cmce", "property": "plasma frequency and Fermi velocity", "method": {"name": "r²SCAN", "program": "The DFT code and BoltzTraP2 26.3.1", "known_error": "In our tests on 28 metals, its plasma frequencies missed the measured ones by 13% in the median and were mostly too high, most of all in the magnets Fe and FeSn, at 1.7 and 2.6 times the measured."}, "notes": ["BoltzTraP2 interpolated the bands from 707 irreducible k-points. The sums over the Fermi surface are at 300 K, without spin–orbit coupling. The plasma frequency is Drude's, unscreened. All electrons are taken to have one mean free path λ, which isn't calculated. Correlations that make electrons heavier are left out."], "values": {"plasma_frequency_eV": 2.14, "rms_fermi_velocity_1e5_m_per_s": 3.0, "resistivity_times_mean_free_path_1e-16_ohm_m2": 35.0, "lowest_plasma_frequency_eV": 1.98, "highest_plasma_frequency_eV": 2.39, "resistivity_times_mean_free_path_along_best_axis_1e-16_ohm_m2": 30.1, "resistivity_times_mean_free_path_along_worst_axis_1e-16_ohm_m2": 38.5}, "structure": {"cell": {"a": 6.014, "b": 17.406, "c": 7.084}, "sites": [["La", "8f", 0, 0.1038, 0.4236], ["Rh", "8e", 0.25, 0.422, 0.25], ["Rh", "8f", 0, 0.1646, 0.0297], ["In", "4a", 0, 0, 0], ["In", "8e", 0.25, 0.2647, 0.25]], "relaxed_in": "r²SCAN", "starting_structure": "a calculated one from the Open Quantum Materials Database"}, "ground_state": {"method": "r²SCAN", "program": "dft", "energy_above_hull_meV_per_atom": 0, "magnetic_order": "none"}, "notes_on_the_results": {"notes": ["The plasma frequency is 2.39 eV along c, 2.01 along a and 1.98 along b, with a root mean square of 2.14. On their own k-mesh, these sums have 0.40 states per eV and atom at the Fermi level.", "The resistivity times λ is 30.1 × 10⁻¹⁶ Ω m² along c, 37.7 along b and 38.5 along a, with a harmonic mean of 35.0."]}, "run_times": {"this_property": ["r²SCAN single point with band energies, 7 runs (18 atoms, 144 k-points): from 12 s (bands at 42 k-points) to 65 s (bands at 707 k-points) on 16 vCPUs (AMD EPYC), summing to 5.0 min.", "BoltzTraP2, band interpolation and Boltzmann transport, 4 runs (18 atoms, 6 bands): from 3 s (42 irreducible k-points) to 4 s (707 irreducible k-points) on 4 vCPUs (Intel Xeon), summing to 13 s.", "Together these used 81 vCPU-minutes."]}}